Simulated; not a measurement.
{"formula": "Cd4TeSe3", "space_group": "R3m", "property": "point defect", "of": {"defect": "Te vacancy"}, "method": {"name": "HSE06 supercell at one k-point, with the atoms held where r²SCAN+rVV10 left them after a search in PBEsol, and corrected for its size", "program": "VASP 6.6.1, with our DFT code for the band gap and the permittivities, and pydefect 0.10.1 for the correction", "known_error": "Seven anion vacancies' levels were 0.5 eV from measured ones on average."}, "notes": ["Charges from +2 to 0 were calculated, in a supercell of 56 atoms whose images lie 11.6 Å apart. There, at one mean-value k-point, away from Γ, VASP relaxed seven defect structures with PBEsol, and then, with r²SCAN+rVV10, the best at each charge that the defect held. A relaxation stops, often at its first step in the second functional, once it is predicted to gain under 4 meV more in the first or 8 meV in the second, and that gain is counted. One that runs out of steps may have up to 50 meV left. The size correction (after Kumagai and Oba) uses a static permittivity of 9.8 to 10.0 by axis, from our DFT code's perturbation theory with r²SCAN. That functional gives this crystal a direct gap of only 0.53 eV, so the permittivity is a rough one, from a coarse k-mesh that avoids the points of high symmetry.", "The remaining notes are on the crystal's structure and ground state.", "The ground state's two gaps alone don't show whether spin–orbit coupling has inverted the bands.", "With spin–orbit coupling a gap in r²SCAN+rVV10 is usually too narrow, unless the bands are inverted, so it needn't be nearer the real one than the gap without."], "caution": "Some of these results are doubtful; see the notes after them.", "values": {"host_band_gap_eV": 0.92, "stable_charges": [2, 0], "further_charges_may_be_stable": true, "transition_levels": [{"charges": "+2/0", "above_valence_band_eV": 0.4, "below_conduction_band_eV": 0.52}]}, "structure": {"cell": {"a": 4.388, "c": 42.991}, "sites": [["Cd", "3a", 0, 0, 0], ["Cd", "3a", 0, 0, 0.2419], ["Cd", "3a", 0, 0, 0.4943], ["Cd", "3a", 0, 0, 0.747], ["Te", "3a", 0, 0, 0.3074], ["Se", "3a", 0, 0, 0.0612], ["Se", "3a", 0, 0, 0.5559], ["Se", "3a", 0, 0, 0.8085]], "relaxed_in": "r²SCAN+rVV10", "starting_structure": "a calculated one from the Alexandria database"}, "ground_state": {"method": "r²SCAN+rVV10", "program": "our DFT code", "energy_above_hull_meV_per_atom": 14, "magnetic_order": "none"}, "notes_on_the_results": {"notes": ["VASP then ran HSE06 on two of the defect's structures and on the perfect cell, with the atoms held. Those are the states that were stable in r²SCAN or might become so, and the hybrid hasn't tested any other charge. The valence-band top is the perfect cell's highest level, moved by r²SCAN's step from its k-point to the true top, and the gap of 0.9 eV is HSE06's by our DFT code. These values leave out spin–orbit coupling, which narrows the ground state's gap by 0.26 eV.", "As the Fermi level rises through the gap, the defect's charge goes from +2 to 0. (+2/0) lies 0.40 eV above the valence-band top and 0.52 eV below the conduction-band bottom. It takes more than one electron at once (negative U), and there the charge +1 lies at most 0.40 eV higher (as 0 with a free hole). No negative state was found to be stable in the gap.", "Counting from the valence-band top, the study from r²SCAN+rVV10's energies, in the same gap, has (+2/0) at 0.15 eV.", "At a charge of +2, its 4 nearest Cd (at first 2.77 to 2.82 Å away) move about 0.5 Å outwards. At a charge of 0, its 4 nearest Cd (at first 2.77 to 2.82 Å away) move by up to 0.6 Å outwards and 0.7 Å inwards.", "No run was made at a negative charge, since the search stops where PBEsol shows no level of the defect's own for more electrons, so such a state isn't ruled out.", "The remaining notes are on the crystal's structure and ground state.", "Another structure of this formula, one from the Materials Project in space group Pmm2, lies 6 meV per atom below the crystal.", "In r²SCAN+rVV10, a gap as narrow as this crystal's is often half the real one, or less."]}, "run_times": {"this_property": ["Our DFT code, r²SCAN single point, 2 runs (8 atoms): 10 s (49 k-points) and 12 s (196 k-points) on 4 vCPUs (AMD EPYC).", "Our DFT code, r²SCAN single point with band energies, 3 runs (8 atoms): from 11 s (100 k-points, bands at 4 k-points) to 22 s (98 k-points, bands at 59 k-points) on 4 vCPUs (AMD EPYC), summing to 45 s.", "Our DFT code, HSE06 single point (8 atoms, 100 k-points): 40 min on 16 vCPUs (AMD EPYC).", "Our DFT code, r²SCAN DFPT permittivity and Born charges with their ground state (8 atoms, 49 k-points): 7.3 min on 4 vCPUs (AMD EPYC).", "Our DFT code, r²SCAN DFPT Γ-point phonons with their ground state (8 atoms, 49 k-points): 9.7 min on 16 vCPUs (AMD EPYC).", "pydefect, finite-size charge corrections, 6 runs: 2 to 3 s each on 4 vCPUs, summing to 15 s.", "Its runs, timed or not, include those on the perfect crystal, and the semilocal search for the defect's structures."]}}